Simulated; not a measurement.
{"formula": "BaCuP2O7", "space_group": "P-1", "property": "electronic permittivity and Born charges", "method": {"name": "HSE06 perturbation theory, with the ions held, on the structure from r²SCAN, in its magnetic order", "program": "dft", "known_error": "In our tests of HSE06 on 15 magnetic insulators, beside four in which it gave no value or didn't finish, the electronic permittivity was typically 6% from the measured one, and no crystal's mean error was much over 10%, except in two compounds of Eu, whose values were 20 and 51% too high."}, "notes": ["The indices and the reflectance, at normal incidence, hold well below the gap and above the vibrations, and the polarisability is by Clausius and Mossotti's relation. A single permittivity is a mean over directions, and the single index and the reflectance follow from the mean electronic permittivity. The principal indices are listed lowest first, and the birefringence is their spread.", "Tensors have x along a and y in the plane of a and b, and a Born tensor is that of the atom at its site's listed position, with a row for each direction of the field. An element's sites are numbered in the structure's order.", "The structure's stability wasn't tested in HSE06.", "The remaining notes are on the crystal's structure and ground state.", "r²SCAN can choose the wrong magnetic order, or give one to a crystal that really has none."], "caution": "The crystal's structure or ground state is in some doubt; see the notes after the results.", "values": {"electronic_permittivity": 2.87, "refractive_index": 1.69, "principal_refractive_indices": [1.629, 1.706, 1.742], "birefringence": 0.112, "reflectance_below_the_gap": 0.066, "electronic_polarisability_Å3_per_formula_unit": 13.1, "electronic_permittivity_tensor": [[3.03, 0.01, 0.01], [0.01, 2.66, -0.02], [0.01, -0.02, 2.91]], "born_charges_e": [{"site": "Ba", "mean": 2.81, "tensor": [[2.6, -0.02, 0], [0.01, 2.64, 0.13], [0.02, 0.03, 3.19]]}, {"site": "Cu", "mean": 2.1, "tensor": [[2.69, 0.1, 0.04], [0.13, 1.62, -0.15], [0.01, -0.09, 1.97]]}, {"site": "P1", "mean": 3.5, "tensor": [[3.99, -0.15, -0.01], [-0.14, 3.06, 0.32], [0.1, 0.22, 3.45]]}, {"site": "P2", "mean": 3.48, "tensor": [[3.96, -0.02, -0.01], [-0.14, 3.01, -0.42], [-0.03, -0.25, 3.47]]}, {"site": "O1", "mean": -1.74, "tensor": [[-2.25, 0.52, -0.21], [0.45, -1.59, 0.04], [-0.16, -0.01, -1.39]]}, {"site": "O2", "mean": -1.77, "tensor": [[-2.16, 0.62, 0.26], [0.48, -1.75, -0.06], [0.15, -0.05, -1.4]]}, {"site": "O3", "mean": -1.64, "tensor": [[-1.31, -0.01, -0.14], [-0.02, -1.63, -0.62], [-0.18, -0.65, -1.99]]}, {"site": "O4", "mean": -1.67, "tensor": [[-1.09, 0.01, 0.01], [0.04, -1.2, 0.13], [0, 0.04, -2.71]]}, {"site": "O5", "mean": -1.72, "tensor": [[-1.66, -0.03, -0.02], [-0.02, -1.78, 0.53], [0, 0.67, -1.73]]}, {"site": "O6", "mean": -1.65, "tensor": [[-2.32, -0.5, 0.24], [-0.37, -1.26, 0.16], [0.2, 0.14, -1.39]]}, {"site": "O7", "mean": -1.68, "tensor": [[-2.45, -0.51, -0.16], [-0.43, -1.12, -0.06], [-0.1, -0.05, -1.47]]}]}, "structure": {"cell": {"a": 5.225, "b": 7.424, "c": 7.598, "alpha": 103.07, "beta": 91.39, "gamma": 95.76}, "sites": [["Ba", "2i", 0.1943, 0.2764, 0.4267], ["Cu", "2i", 0.18, 0.1441, 0.9017], ["P", "2i", 0.2886, 0.6885, 0.902], ["P", "2i", 0.3108, 0.7662, 0.283], ["O", "2i", 0.0874, 0.888, 0.295], ["O", "2i", 0.0911, 0.8326, 0.9163], ["O", "2i", 0.2183, 0.5234, 0.75], ["O", "2i", 0.274, 0.6205, 0.0898], ["O", "2i", 0.2986, 0.6563, 0.4275], ["O", "2i", 0.4279, 0.1189, 0.711], ["O", "2i", 0.4365, 0.2191, 0.1012]], "relaxed_in": "r²SCAN", "starting_structure": "a measured one from the Crystallography Open Database"}, "ground_state": {"method": "r²SCAN", "program": "dft", "energy_above_hull_meV_per_atom": 0, "magnetic_order": "antiferromagnetic"}, "notes_on_the_results": {"notes": ["The remaining notes are on the crystal's structure and ground state.", "Without a U, the gap in r²SCAN of a compound with moments on an open d shell can be several times too narrow."]}, "run_times": {"this_property": ["HSE06 single point (44 atoms, 8 k-points, spin-polarised): 63 s on 16 vCPUs (AMD EPYC).", "HSE06 DFPT permittivity and Born charges with their ground state (44 atoms, 8 k-points, spin-polarised): 32 min on 32 vCPUs (AMD EPYC).", "Together these used 17 vCPU-hours."]}}